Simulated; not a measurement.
{"formula": "Zn3TeO6", "space_group": "P2_1/c", "property": "Bader charges", "method": {"name": "r²SCAN, with Bader's analysis of the density", "program": "our DFT code", "known_error": "In our tests on over 100 crystals, our DFT code's and VASP's mean charges of an element differed by 0.01 e in the median, and by about 0.3 e at most, in perchlorates, where our DFT code's match a calculation with all the electrons."}, "notes": ["A Bader charge is not an oxidation state: in a salt it's usually smaller, and in an alloy it also counts how the atoms share the space.", "Our own script averages the atoms' charges, and gives any maximum of the density on a bond between two like atoms of a non-metal or metalloid to those atoms.", "The values leave out spin–orbit coupling.", "The remaining notes are on the crystal's structure and ground state.", "The gap of an oxide of Zn, Cd, In or tetravalent Sn in r²SCAN is often half the real one."], "caution": "The crystal's structure or ground state is in some doubt; see the notes after the results.", "structure": {"cell": {"a": 5.181, "b": 5.173, "c": 9.378, "beta": 122.98}, "sites": [["Zn", "2a", 0, 0, 0], ["Zn", "4e", 0.2324, 0.0283, 0.7347], ["Te", "2d", 0.5, 0, 0.5], ["O", "4e", 0.1513, 0.1006, 0.2757], ["O", "4e", 0.2309, 0.6756, 0.0498], ["O", "4e", 0.4277, 0.1953, 0.0904]], "relaxed_in": "r²SCAN", "starting_structure": "a guess, made by putting other elements into another crystal's structure, and relaxing or resizing it with learned potentials"}, "values": {"mean_charges_e": {"Zn": 1.39, "Te": 3.42, "O": -1.26}, "mean_basin_volumes_Å3": {"Zn": 9.2, "Te": 8.4, "O": 11.6}}, "ground_state": {"method": "r²SCAN", "program": "our DFT code", "energy_above_hull_meV_per_atom": 54, "magnetic_order": "none"}, "notes_on_the_results": {"notes": ["The remaining notes are on the crystal's structure and ground state.", "The crystal lies 54 meV per atom above another structure of this formula, one built by analogy with a form of Zn₂CoTeO₆, in space group C2/c.", "Another structure of this formula, a measured one (COD 2211529) in space group C2/c, lies 48 meV per atom below the crystal."]}, "run_times": {"this_property": ["Our DFT code, r²SCAN single point with Bader charges (20 atoms, 200 k-points): 6 s on 16 vCPUs (AMD EPYC)."]}}